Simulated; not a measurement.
{"series": "As in place of Si at the grain boundaries of NiSi (MnP type)", "what_changes": "the boundary", "about": "These values are gathered from the members' own records, and the series may have further members that aren't given here. A pair of members is compared in the methods that have both. The methods disagree on it if two put it in opposite orders, each by more than any stated margin, and it's otherwise too close to tell if one is within that margin. Signs are counted likewise. A percentage is null where the mean size is within the margin. Agreement between methods doesn't show that they're right.", "quantities": [{"quantity": "segregation energy, in eV: the guest's lowest form at the boundary less its lowest in the bulk, so negative where it's bound", "methods_and_checks": ["r²SCAN relaxations, from a learned potential's search, with the other methods as single points on those structures, scaled to their own lattices. They're at 0 K, with one guest in a small periodic cell. A guest is kept to its named sort of site, in the bulk too, though it may prefer another. In our tests on 6 cases in conducting compounds, twice the area moved the lowest segregation energy by 0.03 eV on average (3% of the mean size, and at most 0.05 eV), and the change in the work of separation by 0.02 eV on average (2% of the mean size, and at most 0.03 eV). Harder searches on other potentials found a form over 0.05 eV lower, in the bulk or at the boundary, in 1 of 20 random cases, and on the faces in 1 of 20. The wider cells were of NiAl, RuAl and TiN, the searches were in those, ZrN and TaN, and neither had a silicide or an antisite. Too few measurements could be compared to pass or fail our segregation energies in conducting compounds. Against the only one, a loosely measured free energy in NiAl, r²SCAN bound the guest too strongly, by 438% of the measured size."], "members": [{"member": "(011) twin boundary", "r²SCAN": -0.09, "PBEsol": -0.06, "RPBE": -0.06}, {"member": "(101) twin boundary", "r²SCAN": -0.25, "PBEsol": -0.24, "RPBE": -0.25}, {"member": "(110) twin boundary", "r²SCAN": -0.16, "PBEsol": -0.14, "RPBE": -0.14}, {"member": "(111) twin boundary", "r²SCAN": -0.31, "PBEsol": -0.27, "RPBE": -0.25}], "agreement": {"margin": 0.05, "all methods": {"on_each_member's_sign": {"agree": 4, "disagree": 0}, "on_each_pair's_order": {"agree": 5, "disagree": 0, "too_close_to_tell": 1}}, "PBEsol against r²SCAN": {"on_each_member's_sign": {"agree": 4, "disagree": 0}, "on_each_pair's_order": {"agree": 5, "disagree": 0, "too_close_to_tell": 1}, "mean_difference": 0.025, "mean_absolute_difference_as_percent_of_the_mean_size": 12.3, "mean_absolute_difference_in_changes_between_members_as_percent_of_their_mean_size": 13.3}, "RPBE against r²SCAN": {"on_each_member's_sign": {"agree": 4, "disagree": 0}, "on_each_pair's_order": {"agree": 5, "disagree": 0, "too_close_to_tell": 1}, "mean_difference": 0.0275, "mean_absolute_difference_as_percent_of_the_mean_size": 13.6, "mean_absolute_difference_in_changes_between_members_as_percent_of_their_mean_size": 25.3}}}, {"quantity": "change in the ideal work of separation, in eV for each guest, when the boundary is parted into two free faces, with the guest in its lowest form on or just under either face", "methods_and_checks": ["r²SCAN relaxations, from a learned potential's search, with the other methods as single points on those structures, scaled to their own lattices. They're at 0 K, with one guest in a small periodic cell. A guest is kept to its named sort of site, in the bulk too, though it may prefer another. In our tests on 6 cases in conducting compounds, twice the area moved the lowest segregation energy by 0.03 eV on average (3% of the mean size, and at most 0.05 eV), and the change in the work of separation by 0.02 eV on average (2% of the mean size, and at most 0.03 eV). Harder searches on other potentials found a form over 0.05 eV lower, in the bulk or at the boundary, in 1 of 20 random cases, and on the faces in 1 of 20. The wider cells were of NiAl, RuAl and TiN, the searches were in those, ZrN and TaN, and neither had a silicide or an antisite. Too few measurements could be compared to pass or fail our changes to cohesion in conducting compounds. r²SCAN had the right sign for 0 of 2 guests that mechanical tests find to strengthen NiAl's boundaries, or for 2 of 2 with the guest left where the cut finds it. No other compound was checked."], "members": [{"member": "(011) twin boundary", "r²SCAN": -1.32, "PBEsol": -1.26, "RPBE": -1.26}, {"member": "(101) twin boundary", "note": "So its faces are metastable, and the value of a guest that disturbs them is unsure by up to about 1.3 eV.", "r²SCAN": -1.16, "PBEsol": -1.03, "RPBE": -1.1}, {"member": "(110) twin boundary", "note": "So its faces are metastable, and the value of a guest that disturbs them is unsure by up to about 0.3 eV.", "r²SCAN": -1.24, "PBEsol": -1.16, "RPBE": -1.19}, {"member": "(111) twin boundary", "r²SCAN": -1.09, "PBEsol": -1.04, "RPBE": -1.06}], "agreement": {"margin": 0.05, "all methods": {"on_each_member's_sign": {"agree": 4, "disagree": 0}, "on_each_pair's_order": {"agree": 5, "disagree": 0, "too_close_to_tell": 1}}, "PBEsol against r²SCAN": {"on_each_member's_sign": {"agree": 4, "disagree": 0}, "on_each_pair's_order": {"agree": 5, "disagree": 0, "too_close_to_tell": 1}, "mean_difference": 0.08, "mean_absolute_difference_as_percent_of_the_mean_size": 6.7, "mean_absolute_difference_in_changes_between_members_as_percent_of_their_mean_size": 33.8}, "RPBE against r²SCAN": {"on_each_member's_sign": {"agree": 4, "disagree": 0}, "on_each_pair's_order": {"agree": 5, "disagree": 0, "too_close_to_tell": 1}, "mean_difference": 0.05, "mean_absolute_difference_as_percent_of_the_mean_size": 4.2, "mean_absolute_difference_in_changes_between_members_as_percent_of_their_mean_size": 13.0}}}]}